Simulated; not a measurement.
{"formula": "Y2Ru5GeB2", "space_group": "P4/mbm", "property": "orbital make-up of the electronic states", "method": {"name": "r²SCAN, with Löwdin's projections of the states", "program": "our DFT code", "known_error": "In our tests on 61 crystals, our DFT code and VASP agreed within 0.05 eV on a centre and 1 point on a share nine times in ten, but another choice of orbitals often changes a share by 10 to 60% of itself, and typically moves a centre by 0.1 eV, or by 0.3 for an early metal's d and 0.7 for a metal's p."}, "notes": ["Our DFT code projects the states on free atoms' orbitals, made orthogonal by Löwdin's method, and our own script averages over energy, so counts and shares are approximate.", "A shell's centre is the mean energy of the middle 80% of its filled states, over all its element's atoms, and its marks are the means around their 10% and 90% points. Its count includes its share of the bonds, so a formally empty shell has one too.", "Energies are from the Fermi level, and states are counted down to −12 eV, or −17 for Y 4d, Ge 4s, Ge 4p and B 2p. A shell may have gaps between its marks, so its centre is a mean and needn't be a level. Weight in a distant band can pull a mark far out, and the centre too.", "Densities of states are of both spins, and are converged to about 5%, except beside narrow peaks and in dips. Those at the Fermi level are averaged over about 0.1 eV, so beside a steep edge they take in its tail.", "The rest of the states lies in shells that aren't named, such as most elements' outer s, or in no orbital, as between the atoms. Most metals' empty p shells aren't projected on, so their neighbours' counts and shares take in part of that weight.", "The d shell of Y is wide enough to take in part of the neighbours' states, so its weight in the filled states and at the Fermi level can be too high."], "values": {"filled_shells": {"Y 4d": {"electrons_per_atom": 2.1, "centre_eV": -2.57, "lower_mark_eV": -6.1, "upper_mark_eV": -0.6}, "Ru 4d": {"electrons_per_atom": 7.3, "centre_eV": -2.19, "lower_mark_eV": -4.8, "upper_mark_eV": -0.5}, "Ge 4s": {"electrons_per_atom": 1.3, "centre_eV": -9.31, "lower_mark_eV": -10.6, "upper_mark_eV": -5.9}, "Ge 4p": {"electrons_per_atom": 2.8, "centre_eV": -3.59, "lower_mark_eV": -5.9, "upper_mark_eV": -1.1}, "B 2p": {"electrons_per_atom": 2.4, "centre_eV": -3.59, "lower_mark_eV": -5.3, "upper_mark_eV": -1.1}}, "states_at_the_fermi_level_per_eV_per_atom": 0.72, "mean_states_per_eV_per_atom_in_ranges_from_the_fermi_level": {"−1.5 to 0 eV": 1.17, "−0.3 to 0 eV": 0.81, "0 to 0.3 eV": 0.48, "0 to 1.5 eV": 0.29}, "shares_at_the_fermi_level_percent": {"Ru 4d": 80, "Y 4d": 7, "B 2p": 4, "Ge 4p": 2, "the rest": 6}, "states_at_the_fermi_level_per_eV_per_atom_of_its_element": {"Y 4d": 0.26, "Ru 4d": 1.15, "Ge 4s": 0.009, "Ge 4p": 0.17, "B 2p": 0.14}}, "structure": {"cell": {"a": 9.51, "c": 3.083}, "sites": [["Y", "4g", 0.1758, 0.6758, 0], ["Ru", "2c", 0, 0.5, 0.5], ["Ru", "8j", 0.0687, 0.2156, 0.5], ["Ge", "2a", 0, 0, 0], ["B", "4g", 0.3776, 0.8776, 0]], "relaxed_in": "r²SCAN", "starting_structure": "a calculated one from the Alexandria database"}, "ground_state": {"method": "r²SCAN", "program": "our DFT code", "energy_above_hull_meV_per_atom": 42, "magnetic_order": "none"}, "notes_on_the_results": {"notes": ["Within 1.5 eV of the Fermi level the density of states, per eV and atom and averaged over about 0.1 eV, is highest (1.40) at −1.30 eV. It stays above half of that from −1.98 to +0.03 eV, which reaches beyond those 1.5 eV. Within 1.5 eV of the Fermi level it is lowest (0.077) at +1.30 eV."]}, "run_times": {"this_property": ["Our DFT code, r²SCAN single point with density of states (20 atoms, 192 k-points, 1,029-point k-mesh for the density of states): 22 s on 16 vCPUs (AMD EPYC)."]}}